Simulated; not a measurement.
{"molecule": "Ru(dmbd)(CO)", "what": "How carbonyl(2,3-dimethylbutadiene)ruthenium ionises, takes up an electron and breaks into ions, in the gas", "formula": "C7H10ORu", "ligands": {"dmbd": "2,3-dimethylbutadiene", "CO": "carbonyl"}, "about": "Each species is calculated as one molecule in vacuum, in its lowest form found. Molecules are chosen to fill series, and some have never been made.", "series": ["The ions of Ru(CO)L (L neutral), in the gas", "The ions of Ru(dmbd)(CO)ₙ, in the gas", "Ions by the loss of L from Ru(CO)L (L neutral), in the gas", "Ions by the loss of dmbd from Ru(dmbd)(CO)ₙ, in the gas", "Ions by the loss of CO from Ru(CO)L (L neutral), in the gas", "Ions by the loss of CO from Ru(dmbd)(CO)ₙ, in the gas"], "method": {"program": "PySCF 2.15.1, with density fitting. Our own code converges most of its orbitals, by direct minimisation, moves the atoms, and does some of its sums in a faster order.", "structures": "Relaxed in ωB97X-D3(BJ) and def2-TZVP (def2-SVP on C and H past 12 atoms), with core potentials beyond Kr, and with diffuse s and p functions for an anion. Differences of its forces gave the harmonic vibrations. Hirshfeld's charges and spins rest on spherical, spin-restricted Hartree–Fock atoms in their ground configurations, with fractional fillings.", "search": "A neutral's shapes, conformers and spins were searched with the learned potential OrbMol-v2, and then with DFT. Each ion was relaxed in its likely spins, first in def2-SVP, from the neutral's structure, from forms that the potential proposed and, with up to 8 atoms, from stretched and bent ones. It's the lowest form that any start reached, even if its bonds changed. Other isomers weren't searched for, and may lie lower.", "energies": "Differences of single points on those structures, with all electrons and scalar relativity (X2C), in x2c-TZVPPall with diffuse s, p and d functions (on H, x2c-TZVPall with a diffuse s). Each electronic state is the lowest found in ωB97X-D3(BJ), and the other methods start from it. Open shells are unrestricted, and so is a singlet where that was found to lower it. The main method is ωB97M-V, whose VV10 term is added after convergence, and B2GP-PLYP is a double hybrid. Each species has the spin that is lowest in ωB97M-V, unless all three other functionals put another lower. PBE0, and r²SCAN more so, tend to spread a hole or an extra electron too widely, which makes such ions too stable. An anion counts only if it holds its electron, in ωB97M-V and at its own structure, since the energy of one that doesn't depends on the basis.", "shared_terms": "Every method's value includes the same spin–orbit shift, from two-component X2C with Boettger's screening, in a split-valence basis, with 30% exact and 70% non-collinear Slater exchange, whose spin part is scaled where a transition metal's spin would otherwise change. In tests that scaling itself lowered a state by up to 0.14 eV (2% of an ionisation energy), and which states had it isn't recorded. The shift can also miss much of a degenerate level's lowering, which matters most in small radicals of heavy metals. Adiabatic values and thresholds are for 0 K, with the same unscaled zero-point energies. Vertical ones have none. An affinity is positive where the anion lies below the neutral.", "neutrals_whose_search_was_refined_in_PBE0-D3(BJ)_in_dft": ["dmbd", "Ru(dmbd)", "CO"]}, "checks_against_measurements": ["On 24 measured vertical ionisation energies of transition metals' compounds (d⁰ and d¹⁰ halides and oxides, metallocenes and two carbonyls), ωB97M-V is off by a mean of 0.22 eV (2.3%), which passes the limit of 5% that was set beforehand, as do its trends. It had no case like this one, so this counts as unchecked.", "On 23 measured adiabatic ionisation energies of transition metals' compounds (small oxides, carbonyls, Cp compounds and three monofluorides), ωB97M-V is off by a mean of 0.22 eV (2.9%), which passes the limit of 5% that was set beforehand, as do its trends. It had no case like this one, so this counts as unchecked.", "On 36 measured adiabatic electron affinities of transition metals' compounds (mostly oxides and carbonyls, with only two halides), ωB97M-V is off by a mean of 0.20 eV (9.8%), which passes the limit of 12% that was set beforehand, as do its trends. It had no case like this one, so this counts as unchecked.", "On 14 measured vertical detachment energies (two thirds of them of metal halides' closed-shell anions), ωB97M-V is off by a mean of 0.13 eV (2.7%), but that is too few to judge. It gave no value for 1 more. Its mean signed error is -2.0%, and its largest is 0.22 eV. Its differences between related molecules are 17% off, and 5 of the 5 that are clearly not zero have the right sign. The other methods' mean errors are PBE0-D3(BJ) 11.1% on 14, r²SCAN-D4 15.0% on 14, B2GP-PLYP-D3(BJ) 5.4% on 14, CCSD(T) 1.2% on 14.", "On 16 measured thresholds of dissociative ionisation (of halomethanes, three hydrides and three carbonyls), ωB97M-V is off by a mean of 0.25 eV (2.1%), which passes the limit of 3% that was set beforehand, as do its trends. It had no case like this one, so this counts as unchecked.", "Vertical affinities and the other thresholds have no check of their own."], "check_of_the_search": "120 of these molecules, of up to 25 atoms, were drawn at random and calculated again from other starts, with twice the search. Of 63 main-group ones, 59 kept their ionisation energies and adiabatic affinity within 0.05 eV (about 0.5% of an ionisation energy), and in 1 a value changed by over 0.2 eV or only one search found the ion. Of 57 with a transition metal, 54 kept their ionisation energies and adiabatic affinity within 0.05 eV (about 0.5% of an ionisation energy), and in none a value changed by over 0.2 eV or only one search found the ion.", "check_in_a_second_code": "Psi4 1.11 repeated ωB97M-V's single points for 56 small molecules drawn at random, from its own first guess and with no search for the electronic state. Of 99 adiabatic ionisation energies and affinities, 88 agree within 0.02 eV (about 0.2% of an ionisation energy, or 1% of an affinity), and 9 differ by over 0.1 eV. In 8 of those Psi4's total energies are the higher, as they would be if it stopped in a higher state. The median difference is 0.3 meV. ", "doubts": ["Some of these results are doubtful; see the notes after them."], "ionisation": {"vertical_ionisation_energy": {"eV": {"ωB97M-V": 7.29, "PBE0-D3(BJ)": 7.27, "r²SCAN-D4": 7.28, "B2GP-PLYP-D3(BJ)": 7.44}, "agreement": "They agree on its sign, and span 0.17 eV (2% of ωB97M-V's).", "of_which_eV": {"spin–orbit": -0.01}}, "adiabatic_ionisation_energy": {"eV": {"ωB97M-V": 6.62, "PBE0-D3(BJ)": 6.71, "r²SCAN-D4": 6.78, "B2GP-PLYP-D3(BJ)": 6.92}, "agreement": "They agree on its sign, and span 0.30 eV (5% of ωB97M-V's).", "of_which_eV": {"zero-point": 0.02, "spin–orbit": 0.0}}, "the_ion's_relaxation_from_the_neutral's_structure_in_ωB97M-V_eV": -0.7, "the_orbital_that_is_emptied_in_ωB97M-V": {"percent_on": {"Ru 4d": 92}, "rms_radius_Å": 1.2, "without_that_electron_it_is_a": "doublet"}}, "attachment": {"vertical_electron_affinity": {"eV": {"ωB97M-V": 0.37, "PBE0-D3(BJ)": 0.45, "r²SCAN-D4": 0.48, "B2GP-PLYP-D3(BJ)": 0.48}, "agreement": "They agree on its sign, and span 0.11 eV (30% of ωB97M-V's).", "of_which_eV": {"spin–orbit": 0.0}}, "adiabatic_electron_affinity": {"eV": {"ωB97M-V": 0.7, "PBE0-D3(BJ)": 0.77, "r²SCAN-D4": 0.84, "B2GP-PLYP-D3(BJ)": 0.79}, "agreement": "They agree on its sign, and span 0.14 eV (20% of ωB97M-V's).", "of_which_eV": {"zero-point": 0.09, "spin–orbit": 0.0}}, "anion's_vertical_detachment_energy": {"eV": {"ωB97M-V": 0.92, "PBE0-D3(BJ)": 0.99, "r²SCAN-D4": 1.0, "B2GP-PLYP-D3(BJ)": 0.99}, "agreement": "They agree on its sign, and span 0.08 eV (9% of ωB97M-V's).", "of_which_eV": {"spin–orbit": -0.01}}, "the_ion's_relaxation_from_the_neutral's_structure_in_ωB97M-V_eV": -0.25, "the_extra_electron's_orbital_in_the_relaxed_anion_in_ωB97M-V": {"percent_on": {"Ru 4d": 52, "C 2p": 33, "O 2p": 4, "beyond the free atoms' filled and partly filled shells": 6}, "rms_radius_Å": 1.9, "without_that_electron_it_is_a": "singlet"}}, "breaking": {"a_threshold_is": "The least energy that an electron has to bring, for two parts at rest in their lowest forms. An ion can appear later than that, since no barrier or rate of breaking is calculated, and attachment happens only at the molecule's resonances, which aren't calculated either. A negative threshold means that the step gives out energy. To break a bond into neutrals or an ion pair, an electron usually has to excite the molecule first, which can take several eV more than the energy given. Only the breaks that are listed were calculated, and another, such as one within a ligand or the loss of H2 or HX, may need less.", "breaks": [{"parts": [{"species": "Ru(CO)", "name": "carbonylruthenium", "spins": {"Ru(CO)": "triplet", "Ru(CO)⁺": "quartet", "Ru(CO)⁻": "doublet"}, "in_ωB97M-V_eV": {"adiabatic ionisation energy": 7.4, "adiabatic electron affinity": 0.92}}, {"species": "dmbd", "name": "2,3-dimethyl-1,3-butadiene", "spins": {"dmbd": "singlet", "dmbd⁺": "doublet"}, "in_ωB97M-V_eV": {"adiabatic ionisation energy": 8.38}, "notes": ["No form of dmbd⁻ was found that holds its electron and lies less than 1 eV above dmbd, in ωB97X-D3(BJ) and without zero-point energy."]}], "thresholds": [{"bond dissociation energy at 0 K": "Ru(dmbd)(CO) → Ru(CO) + dmbd", "eV": {"ωB97M-V": 2.52, "PBE0-D3(BJ)": 2.67, "r²SCAN-D4": 2.75, "B2GP-PLYP-D3(BJ)": 2.97}, "agreement": "They agree on its sign, and span 0.45 eV (18% of ωB97M-V's).", "of_which_eV": {"zero-point": -0.06, "spin–orbit": -0.03}}, {"dissociative ionisation": "e⁻ + Ru(dmbd)(CO) → Ru(CO)⁺ + dmbd + 2 e⁻", "eV": {"ωB97M-V": 9.92, "PBE0-D3(BJ)": 10.25, "r²SCAN-D4": 10.55, "B2GP-PLYP-D3(BJ)": 10.65}, "agreement": "They agree on its sign, and span 0.73 eV (7% of ωB97M-V's).", "of_which_eV": {"zero-point": -0.06, "spin–orbit": -0.01}, "dissociation_energy_of_Ru(dmbd)(CO)⁺_into_these_in_ωB97M-V_eV": 3.3}, {"dissociative ionisation": "e⁻ + Ru(dmbd)(CO) → Ru(CO) + dmbd⁺ + 2 e⁻", "eV": {"ωB97M-V": 10.9, "PBE0-D3(BJ)": 10.91, "r²SCAN-D4": 10.91, "B2GP-PLYP-D3(BJ)": 11.41}, "agreement": "They agree on its sign, and span 0.51 eV (5% of ωB97M-V's).", "of_which_eV": {"zero-point": -0.12, "spin–orbit": -0.03}, "dissociation_energy_of_Ru(dmbd)(CO)⁺_into_these_in_ωB97M-V_eV": 4.28}, {"dissociative attachment": "e⁻ + Ru(dmbd)(CO) → Ru(CO)⁻ + dmbd", "eV": {"ωB97M-V": 1.61, "PBE0-D3(BJ)": 1.63, "r²SCAN-D4": 1.55, "B2GP-PLYP-D3(BJ)": 1.9}, "agreement": "They agree on its sign, and span 0.35 eV (22% of ωB97M-V's).", "of_which_eV": {"zero-point": -0.07, "spin–orbit": -0.03}, "dissociation_energy_of_Ru(dmbd)(CO)⁻_into_these_in_ωB97M-V_eV": 2.31}, {"ion pair": "e⁻ + Ru(dmbd)(CO) → Ru(CO)⁻ + dmbd⁺ + e⁻", "eV": {"ωB97M-V": 9.98, "PBE0-D3(BJ)": 9.88, "r²SCAN-D4": 9.71, "B2GP-PLYP-D3(BJ)": 10.34}, "agreement": "They agree on its sign, and span 0.63 eV (6% of ωB97M-V's).", "of_which_eV": {"zero-point": -0.12, "spin–orbit": -0.03}}]}, {"parts": [{"species": "Ru(dmbd)", "name": "(2,3-dimethylbutadiene)ruthenium", "spins": {"Ru(dmbd)": "singlet", "Ru(dmbd)⁺": "doublet", "Ru(dmbd)⁻": "doublet"}, "in_ωB97M-V_eV": {"adiabatic ionisation energy": 6.03, "adiabatic electron affinity": 0.25}}, {"species": "CO", "name": "carbon monoxide", "spins": {"CO": "singlet", "CO⁺": "doublet"}, "in_ωB97M-V_eV": {"adiabatic ionisation energy": 14.21}, "notes": ["No form of CO⁻ was found that holds its electron and lies less than 1 eV above CO, in ωB97X-D3(BJ) and without zero-point energy."]}], "thresholds": [{"bond dissociation energy at 0 K": "Ru(dmbd)(CO) → Ru(dmbd) + CO", "eV": {"ωB97M-V": 2.07, "PBE0-D3(BJ)": 2.43, "r²SCAN-D4": 2.63, "B2GP-PLYP-D3(BJ)": 2.45}, "agreement": "They agree on its sign, and span 0.56 eV (27% of ωB97M-V's).", "of_which_eV": {"zero-point": -0.11, "spin–orbit": 0.0}}, {"dissociative ionisation": "e⁻ + Ru(dmbd)(CO) → Ru(dmbd)⁺ + CO + 2 e⁻", "eV": {"ωB97M-V": 8.09, "PBE0-D3(BJ)": 8.42, "r²SCAN-D4": 8.63, "B2GP-PLYP-D3(BJ)": 8.6}, "agreement": "They agree on its sign, and span 0.54 eV (7% of ωB97M-V's).", "of_which_eV": {"zero-point": -0.08, "spin–orbit": 0.0}, "dissociation_energy_of_Ru(dmbd)(CO)⁺_into_these_in_ωB97M-V_eV": 1.48}, {"dissociative ionisation": "e⁻ + Ru(dmbd)(CO) → Ru(dmbd) + CO⁺ + 2 e⁻", "eV": {"ωB97M-V": 16.28, "PBE0-D3(BJ)": 16.41, "r²SCAN-D4": 16.47, "B2GP-PLYP-D3(BJ)": 16.47}, "agreement": "They agree on its sign, and span 0.19 eV (1% of ωB97M-V's).", "of_which_eV": {"zero-point": -0.1, "spin–orbit": 0.0}, "dissociation_energy_of_Ru(dmbd)(CO)⁺_into_these_in_ωB97M-V_eV": 9.67}, {"dissociative attachment": "e⁻ + Ru(dmbd)(CO) → Ru(dmbd)⁻ + CO", "eV": {"ωB97M-V": 1.82, "PBE0-D3(BJ)": 2.06, "r²SCAN-D4": 2.17, "B2GP-PLYP-D3(BJ)": 2.1}, "agreement": "They agree on its sign, and span 0.35 eV (19% of ωB97M-V's).", "of_which_eV": {"zero-point": -0.14, "spin–orbit": 0.0}, "dissociation_energy_of_Ru(dmbd)(CO)⁻_into_these_in_ωB97M-V_eV": 2.53}, {"ion pair": "e⁻ + Ru(dmbd)(CO) → Ru(dmbd)⁻ + CO⁺ + e⁻", "eV": {"ωB97M-V": 16.04, "PBE0-D3(BJ)": 16.04, "r²SCAN-D4": 16.0, "B2GP-PLYP-D3(BJ)": 16.13}, "agreement": "They agree on its sign, and span 0.13 eV (1% of ωB97M-V's).", "of_which_eV": {"zero-point": -0.14, "spin–orbit": 0.0}}]}], "notes": ["In ωB97M-V the lowest dissociative ionisation here is e⁻ + Ru(dmbd)(CO) → Ru(dmbd)⁺ + CO + 2 e⁻, at 8.09 eV. It's the lowest in the other methods too.", "In ωB97M-V the lowest dissociative attachment here is e⁻ + Ru(dmbd)(CO) → Ru(CO)⁻ + dmbd, at 1.61 eV. It's the lowest in the other methods too."]}, "structures": [{"species": "Ru(dmbd)(CO)", "spin": "singlet", "spins_relaxed": ["singlet", "triplet"], "starts_relaxed": {"by the learned potential": 30, "by DFT": 3}, "in_ωB97X-D3(BJ)": {"parts": [{"part": "Ru", "count": 1, "Hirshfeld_charge_e": 0.31}, {"part": "dmbd", "count": 1, "distances_Å": {"Ru–C": [2.053, 2.053, 2.169, 2.17]}, "Hirshfeld_charge_e": -0.16}, {"part": "CO", "count": 1, "distances_Å": {"Ru–C": 1.87}, "Hirshfeld_charge_e": -0.15}], "angles_degrees": {"C–Ru–dmbd": [125]}, "zero_point_energy_eV": 4.162, "atoms_Å": "Ru 0.000 0.000 0.000; C -0.114 -0.266 -2.032; C 1.023 -1.068 -1.587; C 2.406 -0.784 -2.119; C 0.759 -1.963 -0.527; C 1.830 -2.739 0.200; C -0.613 -1.959 -0.025; H -1.044 -0.765 -2.333; H 0.135 0.574 -2.696; H 3.204 -0.991 -1.393; H 2.599 -1.401 -3.013; H 2.486 0.269 -2.430; H 1.905 -3.757 -0.218; H 1.567 -2.846 1.264; H 2.824 -2.277 0.136; H -0.766 -2.483 0.928; H -1.444 -2.123 -0.722; C -1.659 0.816 0.277; O -2.765 1.142 0.280"}}, {"species": "Ru(dmbd)(CO)⁺", "spin": "doublet", "⟨S²⟩_in_ωB97M-V": 0.76, "spins_relaxed": ["doublet", "quartet"], "starts_relaxed": {"by the learned potential": 28, "by DFT": 4}, "in_ωB97X-D3(BJ)": {"parts": [{"part": "Ru", "count": 1, "Hirshfeld_charge_e": 0.53, "Hirshfeld_spin": 1.0}, {"part": "dmbd", "count": 1, "distances_Å": {"Ru–C": [2.096, 2.104, 2.208, 2.242]}, "Hirshfeld_charge_e": 0.39, "Hirshfeld_spin": 0.0}, {"part": "CO", "count": 1, "distances_Å": {"Ru–C": 1.962}, "Hirshfeld_charge_e": 0.09, "Hirshfeld_spin": 0.0}], "angles_degrees": {"C–Ru–dmbd": [132]}, "zero_point_energy_eV": 4.177, "atoms_Å": "Ru 0.000 0.000 0.000; C 1.502 1.367 0.519; C 0.464 1.409 1.493; C 0.730 1.050 2.929; C -0.886 1.741 1.029; C -2.050 1.592 1.975; C -1.089 1.931 -0.335; H 2.483 1.012 0.845; H 1.540 2.073 -0.320; H -0.056 0.423 3.369; H 0.784 1.979 3.520; H 1.695 0.535 3.030; H -2.060 0.615 2.481; H -3.005 1.729 1.450; H -1.976 2.362 2.759; H -2.116 1.958 -0.711; H -0.341 2.383 -0.994; C 1.299 -1.464 0.128; O 2.103 -2.251 0.237"}}, {"species": "Ru(dmbd)(CO)⁻", "spin": "doublet", "⟨S²⟩_in_ωB97M-V": 0.76, "spins_relaxed": ["doublet", "quartet"], "starts_relaxed": {"by the learned potential": 24, "by DFT": 4}, "in_ωB97X-D3(BJ)": {"parts": [{"part": "Ru", "count": 1, "Hirshfeld_charge_e": 0.1, "Hirshfeld_spin": 0.77}, {"part": "dmbd", "count": 1, "distances_Å": {"Ru–C": [2.149, 2.149, 2.177, 2.177]}, "Hirshfeld_charge_e": -0.69, "Hirshfeld_spin": 0.1}, {"part": "CO", "count": 1, "distances_Å": {"Ru–C": 1.834}, "Hirshfeld_charge_e": -0.42, "Hirshfeld_spin": 0.13}], "angles_degrees": {"C–Ru–dmbd": [135]}, "zero_point_energy_eV": 4.073, "atoms_Å": "Ru 0.000 0.000 0.000; C -0.055 -0.392 -2.112; C 1.052 -1.127 -1.537; C 2.461 -0.854 -2.027; C 0.814 -1.977 -0.413; C 1.962 -2.634 0.329; C -0.528 -2.080 0.122; H -1.011 -0.897 -2.308; H 0.211 0.324 -2.903; H 3.191 -0.739 -1.210; H 2.826 -1.670 -2.680; H 2.478 0.074 -2.620; H 2.299 -3.555 -0.185; H 1.638 -2.922 1.341; H 2.842 -1.980 0.435; H -0.625 -2.661 1.050; H -1.382 -2.222 -0.554; C -1.487 0.984 0.429; O -2.509 1.538 0.632"}}], "notes_on_the_results": {"doubts": ["ωB97M-V lies 0.37 eV outside the other functionals' range for Ru(dmbd)(CO) → Ru(dmbd) + CO (and over 0.3 eV for 2 more thresholds), so the main value is unsure. In smaller compounds of transition metals where it did so, CCSD(T) usually lay towards the others.", "In the reference determinant of B2GP-PLYP-D3(BJ), Ru(CO)⁻ is a mixture of spins (⟨S²⟩ is 1.43, against 0.75 for a pure doublet), which makes B2GP-PLYP-D3(BJ) less sure."]}, "run_times": ["search over shapes, conformers and spins, with the learned potential OrbMol-v2, 2 runs (3 to 19 atoms): 12 to 65 s each on 4 vCPUs (AMD EPYC).", "ωB97X-D3(BJ) relaxations of a neutral species, with its vibrations, and its single points in four functionals and with spin–orbit coupling, and its ions at that structure, its Hartree–Fock orbitals and its dipole in small fields, in PySCF, 3 runs (16 to 19 atoms): 294 to 2,095 s each on 8 vCPUs (AMD EPYC).", "search over the ions' shapes, conformers and spins, with the learned potential OrbMol-v2, 4 runs (3 to 19 atoms): 22 to 134 s each on 4 vCPUs (AMD EPYC, Intel Xeon).", "ωB97X-D3(BJ) relaxations of a cation, with its vibrations, and its single points in four functionals and with spin–orbit coupling, in PySCF, 3 runs (16 to 19 atoms): 214 to 1,770 s each on 8 vCPUs (AMD EPYC, Intel Xeon).", "ωB97X-D3(BJ) relaxations of an anion, with its vibrations, and its single points in four functionals and with spin–orbit coupling, in PySCF, 2 runs (17 to 19 atoms): 1,732 to 2,834 s each on 8 vCPUs (AMD EPYC).", "ωB97X-D3(BJ) relaxations of a neutral species, with its vibrations, and its single points in four functionals and with spin–orbit coupling, and its ions at that structure, its Hartree–Fock orbitals and its dipole in small fields, in PySCF, 2 runs (2 to 3 atoms): 21 to 470 s each on 4 vCPUs (AMD EPYC).", "ωB97X-D3(BJ) relaxations of a cation, with its vibrations, and its single points in four functionals and with spin–orbit coupling, in PySCF, 2 runs (2 to 3 atoms): 26 to 203 s each on 4 vCPUs (AMD EPYC, Intel Xeon).", "ωB97X-D3(BJ) relaxations of an anion, with its vibrations, and its single points in four functionals and with spin–orbit coupling, in PySCF (3 atoms): 444 s on 4 vCPUs (AMD EPYC).", "ωB97X-D3(BJ) relaxations of an anion, in PySCF (16 atoms): 77 s on 8 vCPUs (AMD EPYC).", "ωB97X-D3(BJ) relaxations of an anion, in PySCF (2 atoms): 14 s on 4 vCPUs (AMD EPYC)."]}